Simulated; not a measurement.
{"formula": "HfNb2C2", "space_group": "Immm", "property": "surface energy and work function", "of": {"face": "(0 0 1)", "terminations": ["C, with Nb at 0.19 Å beneath it as cut", "Hf, with C at 1.63 Å beneath it as cut"]}, "method": {"name": "r²SCAN on a slab", "program": "dft", "known_error": "In our r²SCAN tests, work functions were 0.2 eV too low on average and up to 0.7 (37 faces of 16 crystals), and five elements' mean surface energies within 21% of measurement; compounds' are untested."}, "notes": ["The surface stress is rough: in our test on one face of a metal, it went from 0.8 to 1.9 N/m with the mesh and the thickness.", "The cut breaks 35.5 Hf–Nb (3.11 to 3.27 Å) and 14.2 Hf–C (2.29 Å) bonds per nm², for the two new faces together.", "The slab's two sides differ, so its energy and stress are their means, and any pair of numbers is in the order of the terminations.", "The slab is bare and stoichiometric. A learned potential (PET-OMat) chose its cut and starting positions, from which r²SCAN relaxed it, with its middle held. A reconstruction may have been missed, and no other thickness was tried.", "The values leave out spin–orbit coupling."], "values": {"mean_surface_energy_J_per_m2": 2.93, "work_function_eV": [3.77, 3.18], "mean_tensile_surface_stress_averaged_over_directions_N_per_m": 0.0, "outer_atoms_move_out_from_slab_middle_A": [{"C": -0.1}, {"Hf": -0.13}]}, "structure": {"cell": {"a": 3.224, "b": 4.368, "c": 9.864}, "sites": [["Hf", "2a", 0, 0, 0], ["Nb", "4i", 0, 0, 0.3148], ["C", "4j", 0.5, 0, 0.1655]], "relaxed_in": "r²SCAN", "starting_structure": "a calculated one from the Alexandria database", "slab": {"atoms": 15, "thickness_A": 14.8, "surface_cell": {"a": 3.22, "b": 4.37, "gamma": 90.0}}}, "ground_state": {"method": "r²SCAN", "program": "dft", "energy_above_hull_meV_per_atom": 45, "magnetic_order": "none"}, "notes_on_the_results": {"notes": ["Another cut of this face gives 2.91 J/m²."]}, "run_times": {"this_property": ["The learned potential PET-OMat, first guess at the structure, which DFT may not use (5 atoms): 11 s on 4 vCPUs (AMD EPYC).", "The learned potential PET-OMat, screening and relaxations of candidate slabs, 3 runs (at most 112 atoms): from 27 s (1 face) to 2.5 min (14 faces) on 16 vCPUs (AMD EPYC), summing to 3.4 min.", "r²SCAN relaxation in a fixed cell (30 atoms, 45 k-points, cell with vacuum, 6 steps): 38 s on 16 vCPUs (AMD EPYC).", "r²SCAN single point, 2 runs: 38 s (10 atoms, 1,638 k-points) and 74 s (30 atoms, 104 k-points, cell with vacuum) on 16 vCPUs (Intel Xeon).", "r²SCAN single point, 2 runs (5 atoms): 43 s (2,890 k-points) and 96 s (3,016 k-points) on 4 vCPUs (Intel Xeon).", "r²SCAN relaxation in a fixed cell, 3 runs (cell with vacuum): from 18 s (15 atoms, 108 k-points, 5 steps) to 49 s (20 atoms, 84 k-points, 6 steps) on 16 vCPUs (Intel Xeon), summing to 1.8 min.", "r²SCAN single point, 3 runs (cell with vacuum): from 53 s (15 atoms, 221 k-points) to 67 s (20 atoms, 170 k-points) on 16 vCPUs (Intel Xeon), summing to 3.1 min.", "r²SCAN single point (5 atoms, 3,094 k-points): 2.6 min on 4 vCPUs (Intel Xeon).", "Together these used 3.2 vCPU-hours.", "These runs were for 4 cuts of its faces together."]}}